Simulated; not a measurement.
{"formula": "BaYCuSe3", "space_group": "Cmcm", "property": "point defect", "of": {"defect": "N on Se's site", "site": ["Se", "4c", 0, 0.9321, 0.25]}, "method": {"name": "HSE06 supercell at one k-point, with the atoms held where r²SCAN+rVV10 left them after a search in PBEsol, and corrected for its size", "program": "VASP 6.6.1, with our DFT code for the band gap and the permittivities, and pydefect 0.10.1 for the correction", "known_error": "Only two deep acceptors' levels were checked, which were 0.06 and 0.13 eV deeper than measured; it binds localised holes less deeply than our study in r²SCAN, by up to 2 eV in the widest gaps."}, "notes": ["Charges from +1 to −1 were calculated, in a supercell of 60 atoms whose images lie 10.6 Å apart. There, at one mean-value k-point, away from Γ, VASP relaxed eleven defect structures with PBEsol, and then, with r²SCAN+rVV10, the best at each charge that the defect held. A relaxation stops, often at its first step in the second functional, once it is predicted to gain under 4 meV more in the first or 8 meV in the second, and that gain is counted. One that runs out of steps may have up to 50 meV left. The size correction (after Kumagai and Oba) uses a static permittivity of 12.4 to 15.9 by axis. Of two sites it is on the one that is lowest at a charge of −1, by 0.12 eV in PBEsol. Its other charges were started only there, and on another site its levels may differ.", "Only the nearest neighbours are listed, so longer bonds may be left out.", "The remaining notes are on the crystal's structure and ground state.", "r²SCAN+rVV10 puts Cu's and Ag's filled d levels too high, so such a compound's gap is typically 0.6 to 1.1 eV too narrow, and can close."], "values": {"host_band_gap_eV": 1.78, "stable_charges": [0, -1], "further_charges_may_be_stable": true, "transition_levels": [{"charges": "0/-1", "above_valence_band_eV": 0.32, "below_conduction_band_eV": 1.46}]}, "structure": {"cell": {"a": 4.148, "b": 13.908, "c": 10.591}, "sites": [["Ba", "4c", 0, 0.2538, 0.25], ["Y", "4a", 0, 0, 0], ["Cu", "4c", 0, 0.533, 0.25], ["Se", "4c", 0, 0.9321, 0.25], ["Se", "8f", 0, 0.3648, 0.5616]], "relaxed_in": "r²SCAN+rVV10", "starting_structure": "a calculated one from the Materials Project"}, "ground_state": {"method": "r²SCAN+rVV10", "program": "our DFT code", "energy_above_hull_meV_per_atom": 0, "magnetic_order": "none"}, "notes_on_the_results": {"notes": ["VASP then ran HSE06 on three of the defect's structures and on the perfect cell, with the atoms held. Those are the states that were stable in r²SCAN or might become so, and the hybrid hasn't tested any other charge. The valence-band top is the perfect cell's highest level, moved by r²SCAN's step from its k-point to the true top, and the gap of 1.8 eV is HSE06's by our DFT code.", "As the Fermi level rises through the gap, the defect's charge goes from 0 to −1. (0/−1) lies 0.32 eV above the valence-band top and 1.46 eV below the conduction-band bottom. No positive state was found to be stable in the gap (but no starting structure put a second hole into the first one's distortion).", "Counting from the valence-band top, the study from r²SCAN+rVV10's energies, in the same gap, has (0/−1) at 0.40 eV. That study's energy at a charge of 0 isn't plain r²SCAN's, whose self-interaction tends to spread a carrier. The trapped hole's energy is taken from its orbital, as calculated in the same structure without that carrier.", "At a charge of −1, it has 2 Cu at 2.09 Å, 2 Y at 2.33 Å and 2 Ba at 3.15 Å, where Se had 2 Cu at 2.50 Å, 2 Y at 2.81 Å and 2 Ba at 3.23 Å. At a charge of 0, with one unpaired electron and 78% of the atoms' spin on one N and two Cu, it has 2 Cu at 1.96 Å and 2 Y at 2.39 Å, where Se had 2 Cu at 2.50 Å, 2 Y at 2.81 Å and 2 Ba at 3.23 Å (of which 2 Ba are now 3.53 Å away), and lies 0.5 Å off the site.", "With self-interaction taken out, the study in r²SCAN traps a hole 0.40 eV from the valence-band top, at a charge of 0. Methods can differ by half an eV or more on such a carrier, even on one structure."]}, "run_times": {"this_property": ["Our DFT code, r²SCAN single point, 2 runs (12 atoms): 16 s (144 k-points) and 19 s (48 k-points) on 4 vCPUs (AMD EPYC).", "Our DFT code, r²SCAN single point with band energies, 2 runs (12 atoms, 48 k-points): 17 s (bands at 8 k-points) and 29 s (bands at 52 k-points) on 4 vCPUs (AMD EPYC).", "Our DFT code, HSE06 single point with band energies (12 atoms, 81 k-points, bands at 2 k-points): 4.0 min on 16 vCPUs (AMD EPYC).", "Our DFT code, r²SCAN single point with band energies (12 atoms, 96 k-points, bands at 4 k-points): 18 s on 4 vCPUs (AMD EPYC).", "Our DFT code, r²SCAN DFPT Γ-point phonons, permittivity and Born charges with their ground state (12 atoms, 96 k-points, further k-points of its own for the field's response): 79 s on 16 vCPUs (AMD EPYC).", "pydefect, finite-size charge corrections, 17 runs: 2 to 4 s each on 4 vCPUs (AMD EPYC), summing to 48 s.", "Its runs, timed or not, include those on the perfect crystal, and the semilocal search for the defect's structures."]}}